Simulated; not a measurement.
{"formula": "NaGaBr4", "space_group": "Pnma", "property": "electric field gradients and quadrupole couplings", "method": {"name": "r²SCAN+rVV10", "program": "dft", "known_error": "In our tests on 74 crystals, 83 quadrupole couplings of various elements lay typically 10% from the measured ones, and within 25% four times in five, though small ones can be far off."}, "notes": ["The gradients are for atoms at rest. Vzz is the tensor's principal value of largest size. A coupling is the size of eQVzz/h, for the isotope's tabulated quadrupole moment Q (Stone, IAEA, INDC(NDS)-0833, 2021). A site's number counts its element's sites in the structure's order.", "The remaining notes are on the crystal's structure and ground state.", "The gap of a halide in r²SCAN+rVV10 is typically 25 to 35% too narrow, by our tests."], "caution": "Some of these results are doubtful; see the notes after them.", "values": {"sites": {"Na": {"Vzz_1e21_V_per_m2": -0.41, "asymmetry": 0.76, "isotope": "23Na", "quadrupole_coupling_size_MHz": 1.04, "highest_NQR_line_MHz": 0.567}, "Ga": {"Vzz_1e21_V_per_m2": -1.83, "asymmetry": 0.91, "isotope": "69Ga", "quadrupole_coupling_size_MHz": 7.58, "highest_NQR_line_MHz": 4.28}, "Br1": {"Vzz_1e21_V_per_m2": 39.6, "asymmetry": 0.22, "Vzz_axis": "towards a neighbouring Ga", "isotope": "79Br", "quadrupole_coupling_size_MHz": 295, "highest_NQR_line_MHz": 149}, "Br2": {"Vzz_1e21_V_per_m2": 35.9, "asymmetry": 0.08, "Vzz_axis": "towards a neighbouring Ga", "isotope": "79Br", "quadrupole_coupling_size_MHz": 268, "highest_NQR_line_MHz": 134}, "Br3": {"Vzz_1e21_V_per_m2": 35.1, "asymmetry": 0.34, "Vzz_axis": "towards a neighbouring Ga", "isotope": "79Br", "quadrupole_coupling_size_MHz": 262, "highest_NQR_line_MHz": 134}}}, "structure": {"cell": {"a": 13.708, "b": 7.376, "c": 7.336}, "sites": [["Na", "4c", 0.153, 0.25, 0.0503], ["Ga", "4c", 0.3992, 0.25, 0.2972], ["Br", "4c", 0.037, 0.25, 0.3854], ["Br", "4c", 0.4476, 0.25, 0.6034], ["Br", "8d", 0.2008, 0.4987, 0.7346]], "relaxed_in": "r²SCAN+rVV10", "starting_structure": "a calculated one from the Materials Project"}, "ground_state": {"method": "r²SCAN+rVV10", "program": "dft", "energy_above_hull_meV_per_atom": 0, "magnetic_order": "none"}, "notes_on_the_results": {"notes": ["By Löwdin's projections, Br1's p orbital along the axis of Vzz holds 1.54 electrons, and the two across it 1.91 each on average; Br2's p orbital along the axis of Vzz holds 1.56 electrons, and the two across it 1.91 each on average; Br3's p orbital along the axis of Vzz holds 1.58 electrons, and the two across it 1.91 each on average. These counts move charge from anions to cations, so they compare only between sites with like neighbours, and to about 0.03 electron. In our tests such counts followed large changes of a gradient, but not always those of about 10%.", "Where the asymmetry is near 1, Vzz's sign and axis say little."]}, "run_times": {"this_property": ["r²SCAN+rVV10 single point with electric field gradients (24 atoms, 75 k-points): 14 s on 16 vCPUs (AMD EPYC).", "r²SCAN+rVV10 single point (24 atoms, 75 k-points): 25 s on 16 vCPUs (AMD EPYC).", "Together these used 10 vCPU-minutes."]}}